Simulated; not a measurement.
{"formula": "NiScInTe3", "space_group": "Cmcm", "property": "orbital make-up of the electronic states", "method": {"name": "r²SCAN+rVV10, with Löwdin's projections of the states", "program": "our DFT code", "known_error": "In our tests on 61 crystals, our DFT code and VASP agreed within 0.05 eV on a centre and 1 point on a share nine times in ten, but another choice of orbitals often changes a share by 10 to 60% of itself, and typically moves a centre by 0.1 eV, or by 0.3 for an early metal's d and 0.7 for a metal's p."}, "notes": ["Our DFT code projects the states on free atoms' orbitals, made orthogonal by Löwdin's method, and our own script averages over energy, so counts and shares are approximate.", "A shell's centre is the mean energy of the middle 80% of its filled states, over all its element's atoms, and its marks are the means around their 10% and 90% points. Its count includes its share of the bonds, so a formally empty shell has one too.", "Energies are from the Fermi level, and states are counted down to −12 eV, or −17 for Sc 3d, In 5s, In 5p, Te 5s and Te 5p. A shell may have gaps between its marks, so its centre is a mean and needn't be a level. Weight in a distant band can pull a mark far out, and the centre too.", "Densities of states are of both spins, and are converged to about 5%, except beside narrow peaks and in dips. Those at the Fermi level are averaged over about 0.1 eV, so beside a steep edge they take in its tail.", "The rest of the states lies in shells that aren't named, such as most elements' outer s, or in no orbital, as between the atoms. Most metals' empty p shells aren't projected on, so their neighbours' counts and shares take in part of that weight.", "The d shell of Sc is wide enough to take in part of the neighbours' states, so its weight in the filled states and at the Fermi level can be too high.", "These states are calculated without spin–orbit coupling, which would split In 5p and Te 5p."], "caution": "The crystal's structure or ground state is in some doubt; see the notes after the results.", "values": {"filled_shells": {"Ni 3d": {"electrons_per_atom": 8.9, "centre_eV": -1.68, "lower_mark_eV": -3.2, "upper_mark_eV": -0.5}, "Sc 3d": {"electrons_per_atom": 1.9, "centre_eV": -2.25, "lower_mark_eV": null, "upper_mark_eV": -0.5}, "In 5s": {"electrons_per_atom": 1.7, "centre_eV": -3.93, "lower_mark_eV": -7.0, "upper_mark_eV": -0.8}, "In 5p": {"electrons_per_atom": 1.3, "centre_eV": null, "lower_mark_eV": null, "upper_mark_eV": -1.3}, "Te 5s": {"electrons_per_atom": 1.8, "centre_eV": -11.39, "lower_mark_eV": -12.2, "upper_mark_eV": -8.4}, "Te 5p": {"electrons_per_atom": 4.4, "centre_eV": -2.99, "lower_mark_eV": -5.2, "upper_mark_eV": -0.8}}, "states_at_the_fermi_level_per_eV_per_atom": 0.45, "mean_states_per_eV_per_atom_in_ranges_from_the_fermi_level": {"−1.5 to 0 eV": 0.87, "−0.3 to 0 eV": 0.58, "0 to 0.3 eV": 0.47, "0 to 1.5 eV": 0.27}, "shares_at_the_fermi_level_percent": {"Te 5p": 38, "Ni 3d": 36, "Sc 3d": 12, "In 5s": 7, "In 5p": 2, "Te 5s": 1, "the rest": 4}, "states_at_the_fermi_level_per_eV_per_atom_of_its_element": {"Ni 3d": 0.98, "Sc 3d": 0.33, "In 5s": 0.19, "In 5p": 0.055, "Te 5s": 0.009, "Te 5p": 0.35}}, "structure": {"cell": {"a": 3.971, "b": 14.691, "c": 10.608}, "sites": [["Ni", "4c", 0, 0.4748, 0.25], ["Sc", "4a", 0, 0, 0], ["In", "4c", 0, 0.7565, 0.25], ["Te", "4c", 0, 0.0805, 0.25], ["Te", "8f", 0, 0.3637, 0.0667]], "relaxed_in": "r²SCAN+rVV10", "starting_structure": "a calculated one from the Open Quantum Materials Database"}, "ground_state": {"method": "r²SCAN+rVV10", "program": "our DFT code", "energy_above_hull_meV_per_atom": 114, "magnetic_order": "antiferromagnetic"}, "notes_on_the_results": {"notes": ["Part of In 5p lies far down, among the s bands, which pull its lower mark down to −11.7 eV, and can pull its centre too, which comes out at −5.20 eV, so neither is given as a value.", "Part of Sc 3d lies far down, among the s bands, which pull its lower mark down to −7.2 eV, so that isn't given as a value.", "Within 1.5 eV of the Fermi level the density of states, per eV and atom and averaged over about 0.1 eV, is highest (1.09) at −1.00 eV. Within 1.5 eV of the Fermi level it is lowest (0.007) at +1.05 eV.", "The remaining notes are on the crystal's structure and ground state.", "DFT often gives a metal weak moments that the real one lacks, so this one's may not be real.", "In its magnetic order, a distortion strains the crystal by up to 0.4% and shifts atoms by up to 0.10 Å, which is averaged out in the structure that is given."]}, "run_times": {"this_property": ["Our DFT code, r²SCAN+rVV10 single point with density of states (24 atoms, 9×9×9 k-mesh, 17×17×17 k-mesh for the density of states, spin-polarised): 31 min on 32 vCPUs (Intel Xeon)."]}}